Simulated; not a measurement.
{"step": "Al(C2H5)2(EtCp)* → Al(C2H5)2* + (EtCp)*", "abbreviations": {"EtCp": "ethylcyclopentadienyl, C7H9"}, "face": "NiAl(100)", "about": "Part of a network of reactions for the thermal atomic layer deposition of NiAl on itself. The slab was cut from the crystal at rev-vdW-DF2's lattice (a = 2.881 Å), and is 8.6 Å thick, with its lowest 57% of atoms held and Al outermost. In rev-vdW-DF2 its surface energy is 26% above that of the lowest face that was tried, (110), at chemical potentials midway between those of the film's equilibria with its two neighbouring solids. In rev-vdW-DF2's tests of this slab with Cl, CO and an adatom, a finer k-mesh than the energies' moved an energy of adsorption by up to 0.02 eV (1.4%), a wider cell (where the site was the same) by 0.007 eV (0.4%), and more held layers by 0.03 eV (1.9%), where the percentages are of those energies' mean size.", "method": "Plane-wave PAW DFT in our DFT code. rev-vdW-DF2 made the structures and vibrations, from starts that learned potentials proposed, and r²SCAN+rVV10, optB88-vdW and RPBE are single points on those structures. optB88-vdW is close kin to rev-vdW-DF2, so their agreement shows little, and RPBE has no dispersion, so it binds large fragments too weakly. A star marks what is adsorbed. Each fragment is alone in its cell on a clean face, where a film that grows is crowded and rough. Energies are electronic, with no zero-point energy unless they say so. The slab is Al72Ni54, with its lowest 72 atoms held, in a cell of 1.49 nm² by 27.5 Å, with a dipole correction. Its k-mesh is 2×2 shifted for structures and 3×3 shifted for energies, which are extrapolated from a Gaussian smearing of 0.2 eV. Each energy had a search for lower electronic states. rev-vdW-DF2's also tested for a magnet, and the other methods have spin only where it found one. Wavenumbers are with the slab held still, so by the reduced mass the stretch of a bond to one of its atoms is too low, by up to about half where that atom is much the lighter. Reactants and products are each at their lowest found, and apart, from runs that aren't among those timed here. Free molecules and solids were relaxed in rev-vdW-DF2 too, in cells and meshes of their own, and each method has one cutoff for them and the slab. Atoms count as bonded within 1.22 times the sum of their covalent radii plus 0.1 Å, and hollows of different stacking aren't told apart.", "search": "The learned potential PET-MAD began 96 scans, and refined the lowest, which it also tried at 72 other places. Another learned potential climbed from 32 copies of the lowest tops. DFT tried 3 of the lowest paths, and a lower one may exist. Moves between sites and conformers are taken to be faster than the step. One calculator jumped between all these structures, which is the likely cause of any warning on its trajectory's energy. This is a second and harder search, whose top is given in place of the first one's.", "known_errors": ["Against 15 barriers of small molecules on Ru, Rh, Ir and NiAl, derived from measurements (three are those of functionals that match molecular beams, one of them RPBE), the mean absolute error was 0.41 eV (46% of the mean size) in rev-vdW-DF2, 0.50 (55%) in r²SCAN+rVV10, 0.35 (39%) in optB88-vdW and 0.16 (18%) in RPBE. On average rev-vdW-DF2 put the 7 from the gas 0.56 eV (77%) too low, the 5 splittings on the surface 0.29 eV (31%) too low and the 3 recombinations 0.28 eV (22%) too high. In rev-vdW-DF2, 29 differences between them of over 0.2 eV (0.87 on average) were 58% off, and 86% had the right sign. So rev-vdW-DF2 missed our pass mark (0.2 eV and 25%, with differences under 50% off and 85% right in sign). RPBE met it. Trends between faces are barely tested. No measured case had a halogen, a precursor or a large ligand, or was on Mo or a silicide.", "In all 26 whole reactions that were checked against tabulated enthalpies (of metal halides, carbonyls and RuO₄), all four methods put the way from the gaseous precursor to the film too far uphill, by a mean 1.6 to 1.9 eV a molecule (47% to 57% of the mean size). Their spread doesn't show this error, and how it's shared among the steps is unknown.", "A random 162 steps were searched again on PET-MAD alone, about three times as hard and from another seed. In rev-vdW-DF2 its top was over 0.1 eV lower (about 14% of a typical barrier) in 24, and that much higher in 11. Only 10 of the lower ones were converged saddles that lead to the products, and those were at most 0.5 eV lower.", "As a test of the program alone, VASP made r²SCAN+rVV10 single points on the same structures for 1099 steps of smaller fragments without spin. Its barriers differed from our DFT code's by a mean 0.004 eV (0.6% of their mean size), and by at most 0.03."], "outcome": "The top is a saddle that was converged on DFT's forces, with a negative curvature along its mode. DFT relaxations from its two sides gave the structures before and after it. Those could stop at 0.05 eV/Å, so either may be a shelf and no true minimum. The saddle's mode hardly changes the reacting Al–C distance, so it's mainly another motion, such as a turn, a slide or an approach to the slab.", "reaction_energy_eV": {"rev-vdW-DF2": -0.73, "r²SCAN+rVV10": -0.81, "optB88-vdW": -0.67, "RPBE": -1.01, "range": "0.34 eV, 42% of their mean size (0.14 eV without RPBE)", "signs": "agree"}, "in_rev-vdW-DF2": {"apart": {"Al(C2H5)2(EtCp)*": "Al to 2 Al; C to 1 Al (×5)", "Al(C2H5)2*": "Al to 4 Al; C to 1 Al", "(EtCp)*": "C to 1 Al (×4)"}, "along_the_path": {"before": {"eV_against_the_top_on_the_structures_mesh": -0.48, "parting_Al1–C30_Å": 2.02, "bonded": "Al to 2 Al; C to 1 Al (×5)"}, "top": {"eV_against_the_top_on_the_structures_mesh": 0.0, "parting_Al1–C30_Å": 2.1, "bonded": "Al to 2 Al; C to 1 Al (×4)"}, "after": {"eV_against_the_top_on_the_structures_mesh": -0.99, "parting_Al1–C30_Å": 4.7, "bonded": "Al to 4 Al; C to 1 Al (×5)"}}, "at_the_top": {"bonds_to_the_slab_Å": {"Al1–Al(s)": [2.6, 2.95], "C9–Al(s)": [2.18], "C24–Al(s)": [2.17], "C26–Al(s)": [2.04], "C28–Al(s)": [2.04]}, "own_bonds_Å": {"Al1–C2": 2.0, "C2–C5": 1.53, "Al1–C9": 2.27, "C9–C12": 1.54, "C16–C20": 1.54, "C20–C23": 1.5, "C23–C24": 1.43, "C24–C26": 1.53, "C26–C28": 1.57, "Al1–C30": 2.1, "C23–C30": 1.48, "C28–C30": 1.54}, "bader_charge_e": "not given, as its basins were doubtful", "work_function_eV": {"clean": 4.24, "with_it": 3.86}, "largest_move_of_a_slab_atom_Å": 0.19, "wavenumbers_cm-1": "131i 48 64 66 79 87 92 102 116 123 149 155 185 197 203 204 237 246 262 283 325 338 356 396 433 464 504 550 561 587 594 637 728 778 812 827 872 879 894 915 929 931 942 950 963 978 987 991 1008 1019 1076 1147 1156 1160 1178 1190 1203 1212 1216 1270 1296 1337 1359 1359 1362 1363 1391 1420 1434 1435 1442 1444 1450 1451 2735 2796 2863 2882 2888 2901 2906 2920 2922 2940 2946 2955 2960 2965 2971 2976 2995 3012 3015"}}, "notes": ["Whatever has over nine atoms other than H is in a wider cell than the rest. Each energy is taken against its own cell's clean slab.", "No barrier was sought between the gas and its adsorbed state."], "doubts": ["Some of these results are doubtful; see the notes after them."], "notes_on_the_results": {"doubts": ["Al(C2H5)2(EtCp)* has a ring that lies on the slab, and holds its Al by only one carbon, so it's well on the way to splitting."]}, "run_times": ["a search for a fragment's poses with the learned potential PET-MAD (157 atoms): 5,356 s on 16 vCPUs (Intel Xeon 6975P-C).", "a search for a step's saddles with the learned potential PET-MAD (157 atoms): 8,431 s on 16 vCPUs (AMD EPYC 9755).", "rev-vdW-DF2 search for a saddle and its ends in our DFT code, with the learned potential PET-MAD choosing the steps, 2 runs (157 atoms): 587 to 16,199 s each on 16 vCPUs (Intel Xeon 6975P-C, Intel Xeon Platinum 8488C).", "rev-vdW-DF2 relaxation of a slab in our DFT code (126 atoms): 69 s on 16 vCPUs (Intel Xeon).", "rev-vdW-DF2 single point on a slab in our DFT code, with a search for lower electronic states, 3 runs (126 to 157 atoms): 41 to 1,475 s each on 16 vCPUs (AMD EPYC, AMD EPYC 9755).", "r²SCAN+rVV10 single point on a slab in our DFT code, with a search for lower electronic states, 2 runs (126 to 157 atoms): 311 to 638 s each on 16 vCPUs (AMD EPYC 9755, Intel Xeon).", "optB88-vdW single point on a slab in our DFT code, with a search for lower electronic states, 2 runs (126 to 157 atoms): 227 to 259 s each on 16 vCPUs (Intel Xeon, Intel Xeon Platinum 8488C).", "RPBE single point on a slab in our DFT code, with a search for lower electronic states, 2 runs (126 to 157 atoms): 160 to 196 s each on 16 vCPUs (AMD EPYC 9755, Intel Xeon).", "searches for saddles and their ends with a learned potential, and not DFT (157 atoms): 31 s on one shared H100.", "rev-vdW-DF2 force constants of an adsorbate by finite differences in our DFT code, 6 runs (157 atoms): 1,707 to 1,882 s each on 16 vCPUs (AMD EPYC 9755)."]}